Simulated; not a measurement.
{"material": "amorphous Sb₂₅As₁₄Se₆₁", "nominal_atomic_percent": {"As": 14.0, "Sb": 25.0, "Se": 61.0}, "how_its_cells_were_made": "A learned potential (a NEP) cooled 6 melts of about 100 atoms (starting temperature 1200 K) at 0.7 K/ps, under 0.3 GPa, and another, PET-MAD, annealed them. VASP, in r²SCAN+rVV10 without spin, then relaxed each glass's atoms and volume at 0 K. The melts were cooled under a load, which was chosen to bring six trial glasses near their measured densities. So fast a quench leaves more disorder than a real glass has, and the composition may really crystallise or unmix.", "cell": "Number 2 of 6. One cell's values scatter about the glass's.", "atoms_in_the_cell": {"As": 14, "Sb": 26, "Se": 62}, "structure": {"method": "A learned potential's quench, last relaxed in r²SCAN+rVV10 by our DFT code.", "cubic_cell_side_angstrom": 14.567, "positions_angstrom": {"As": [[3.17, 7.5, 11.36], [6.63, 7.87, 10.38], [10.18, 12.78, 13.01], [10.23, 0.92, 0.95], [6.28, 7.06, 4.46], [6.92, 4.14, 6.11], [7.13, 14.13, 2.72], [0.16, 0.63, 0.53], [10.18, 5.24, 2.04], [10.04, 6.01, 8.56], [6.9, 6.1, 7.69], [2.75, 6.54, 0.16], [1.09, 9.68, 9.38], [11.55, 12.36, 3.55]], "Sb": [[1.84, 3.04, 7.98], [2.86, 9.35, 2.46], [6.39, 13.45, 13.61], [2.12, 0.71, 11.14], [2.11, 11.99, 5.07], [5.09, 0.28, 6.1], [0.8, 4.03, 4.54], [6.65, 11.31, 7.13], [10.92, 9.78, 5.91], [9.64, 8.39, 0.03], [5.92, 11.55, 10.63], [5.55, 4.7, 1.77], [3.32, 1.47, 2.66], [12.7, 2.62, 9.59], [13.08, 7.04, 9.53], [9.65, 2.42, 11.66], [6.1, 1.09, 10.06], [0.26, 8.0, 5.23], [13.38, 12.45, 6.83], [10.62, 3.25, 4.77], [2.4, 12.22, 13.82], [13.21, 7.78, 0.24], [13.63, 11.67, 11.86], [12.54, 3.72, 14.42], [11.5, 13.85, 10.1], [6.59, 4.61, 12.48]], "Se": [[5.47, 2.8, 7.42], [4.28, 6.28, 3.43], [7.21, 13.86, 7.2], [2.68, 0.57, 8.58], [12.3, 14.06, 5.11], [8.13, 6.59, 11.78], [1.43, 11.57, 2.61], [2.54, 8.92, 14.42], [12.16, 2.04, 1.9], [12.65, 0.99, 11.73], [8.78, 3.5, 2.95], [11.46, 8.83, 1.85], [8.07, 10.93, 9.35], [5.78, 9.37, 12.06], [5.23, 6.5, 14.46], [4.45, 1.66, 11.99], [5.13, 11.3, 1.03], [6.36, 1.43, 4.07], [14.42, 2.44, 6.39], [3.19, 3.01, 4.77], [13.84, 9.03, 7.96], [11.26, 6.82, 13.34], [6.55, 9.63, 1.71], [8.81, 7.16, 6.75], [8.65, 3.81, 13.83], [2.45, 0.2, 14.35], [2.46, 12.6, 11.23], [11.19, 5.73, 4.19], [14.44, 11.8, 14.3], [1.48, 5.92, 6.24], [9.56, 14.56, 3.1], [13.86, 5.45, 1.23], [12.2, 5.58, 7.52], [2.01, 7.47, 9.26], [10.03, 1.09, 9.05], [0.73, 1.16, 2.83], [1.96, 5.8, 12.57], [11.16, 11.56, 7.83], [0.89, 7.69, 2.71], [5.26, 7.47, 6.62], [7.56, 3.33, 10.2], [7.86, 14.44, 11.65], [2.41, 9.48, 5.79], [12.96, 10.48, 4.47], [11.36, 4.37, 10.98], [4.66, 12.34, 4.8], [11.31, 10.67, 12.61], [4.46, 11.17, 8.52], [0.04, 9.28, 11.53], [8.35, 6.77, 1.69], [8.35, 11.85, 14.28], [6.29, 9.47, 4.06], [0.35, 2.71, 13.9], [10.72, 8.06, 9.67], [9.04, 3.3, 6.86], [9.5, 11.33, 4.38], [11.62, 13.63, 0.19], [6.81, 0.84, 0.73], [4.87, 6.13, 10.35], [13.73, 14.17, 8.78], [3.47, 3.43, 0.92], [0.58, 3.58, 10.17]]}}, "density": {"method": "The volume that VASP's r²SCAN+rVV10 gave after the learned potential's quench.", "known_error": "It was about 4% under the measured density in 32 chalcogenide glasses and films.", "g_per_cm3": 4.89}, "thermal_conductivity": {"method": "Calculated by the harmonic theory of Allen and Feldman, in r²SCAN+rVV10 without spin, by our plane-wave PAW DFT code. That relaxed the cell's atoms again at its volume, to 0.003 eV/Å, and found its force constants by perturbation theory, at 300 eV and Γ. They were interpolated to 4×4×4 wavevectors. The long-ranged forces of the Born charges are left out in this cell, where the filled and empty levels at that k-point, which may be a defect's, lie within 0.5 eV, and the levels there are smeared by 0.05 eV. A mode's diffusivity sums its couplings to the others by the heat flux, and we gave that sum's delta function a Gaussian's standard deviation of 0.33 meV, which is four spacings of the lower half of the modes. The modes have Bose–Einstein statistics, and the structure is frozen at every temperature. Anharmonicity, the long free paths of sound waves, any electrons' heat and a film's interfaces are left out.", "known_error": "It usually reads low, and it failed its check on changes. For about 35 chalcogenide glasses and films at room temperature, it gave a median of about 0.75 of the measured value, and 0.6 to 1.15 for eight in ten. Most bulk selenides read about 0.7, as did Ge₂Sb₂Te₅, the best-measured film, while one laboratory's films and two Te-rich glasses mostly read high. It followed the changes among bulk Ge–Ga–Se glasses, but among like tellurides it did worse than assuming none. Other temperatures are unchecked, and many such glasses soften or crystallise below 600 K.", "cautions": ["Some of these results are doubtful; see the notes after them."], "at_300_k_w_per_m_k": 0.147, "along_x_y_and_z_at_300_k_w_per_m_k": [0.139, 0.142, 0.162], "by_temperature_w_per_m_k": {"100 K": 0.135, "150 K": 0.142, "200 K": 0.145, "250 K": 0.147, "300 K": 0.147, "400 K": 0.148, "500 K": 0.149, "600 K": 0.149}, "notes_on_the_results": {"cautions": ["In this cell, some interpolated modes away from Γ are imaginary, and are left out."]}}, "run_times": ["r²SCAN+rVV10 relaxation, perturbation theory and Allen–Feldman sums in our DFT code (102 atoms): 952 s on 16 vCPUs (AMD EPYC)."]}